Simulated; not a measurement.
{"formula": "PbGeS3", "space_group": "P2_1/c", "property": "orbital make-up of the electronic states", "method": {"name": "r²SCAN+rVV10, with Löwdin's projections of the states", "program": "our DFT code", "known_error": "In our tests on 61 crystals, our DFT code and VASP agreed within 0.05 eV on a centre and 1 point on a share nine times in ten, but another choice of orbitals often changes a share by 10 to 60% of itself, and typically moves a centre by 0.1 eV, or by 0.3 for an early metal's d and 0.7 for a metal's p."}, "notes": ["Our DFT code projects the states on free atoms' orbitals, made orthogonal by Löwdin's method, and our own script averages over energy, so counts and shares are approximate.", "A shell's centre is the mean energy of the middle 80% of its filled states, over all its element's atoms, and its marks are the means around their 10% and 90% points. Its count includes its share of the bonds, so a formally empty shell has one too.", "Energies are from the valence-band top, and states are counted down to −17 eV. A shell may have gaps between its marks, so its centre is a mean and needn't be a level. Weight in a distant band can pull a mark far out, and the centre too.", "The shares of the highest filled and the lowest empty state are means over any states that are degenerate with them. Those within 0.3 eV can differ, since a flatter band nearby can outweigh that state.", "The rest of the states lies in shells that aren't named, such as most elements' outer s, or in no orbital, as between the atoms.", "These states are calculated without spin–orbit coupling, which would split Pb 6p.", "The remaining notes are on the crystal's structure and ground state.", "The gap in r²SCAN+rVV10 is typically 20 to 30% too narrow, by our tests."], "caution": "The crystal's structure or ground state is in some doubt; see the notes after the results.", "structure": {"cell": {"a": 7.247, "b": 10.397, "c": 6.853, "beta": 105.4}, "sites": [["Pb", "4e", 0.1389, 0.0809, 0.2805], ["Ge", "4e", 0.3187, 0.7055, 0.4916], ["S", "4e", 0.0573, 0.6785, 0.9135], ["S", "4e", 0.2312, 0.5064, 0.4135], ["S", "4e", 0.4862, 0.2187, 0.6902]], "relaxed_in": "r²SCAN+rVV10", "starting_structure": "a calculated one from the Materials Project"}, "values": {"filled_shells": {"Pb 6s": {"electrons_per_atom": 1.9, "centre_eV": -6.64, "lower_mark_eV": -8.7, "upper_mark_eV": -1.2}, "Pb 6p": {"electrons_per_atom": 1.5, "centre_eV": null, "lower_mark_eV": null, "upper_mark_eV": -1.0}, "Ge 4s": {"electrons_per_atom": 1.2, "centre_eV": -10.08, "lower_mark_eV": -14.5, "upper_mark_eV": -6.0}, "Ge 4p": {"electrons_per_atom": 2.2, "centre_eV": null, "lower_mark_eV": null, "upper_mark_eV": -2.6}, "S 3p": {"electrons_per_atom": 4.6, "centre_eV": -2.3, "lower_mark_eV": -5.9, "upper_mark_eV": -0.6}}, "shares_within_0.3_eV_of_the_valence_band_top_percent": {"S 3p": 83, "Pb 6s": 10, "Pb 6p": 4, "Ge 4p": 1, "the rest": 2}, "shares_within_0.3_eV_of_the_conduction_band_bottom_percent": {"S 3p": 39, "Ge 4s": 27, "Pb 6p": 13, "Ge 4p": 6, "Pb 6s": 1, "the rest": 14}, "shares_of_the_highest_filled_state_percent": {"S 3p": 78, "Pb 6s": 14, "Pb 6p": 6, "the rest": 2}, "shares_of_the_lowest_empty_state_percent": {"S 3p": 42, "Ge 4s": 33, "Ge 4p": 5, "Pb 6p": 3, "Pb 6s": 1, "the rest": 16}}, "ground_state": {"method": "r²SCAN+rVV10", "program": "our DFT code", "energy_above_hull_meV_per_atom": 0, "magnetic_order": "none"}, "notes_on_the_results": {"notes": ["Part of Pb 6p lies far down, among the s bands, which pull its lower mark down to −12.1 eV, and can pull its centre too, which comes out at −3.50 eV, so neither is given as a value.", "Part of Ge 4p lies far down, among the s bands, which pull its lower mark down to −12.9 eV, and can pull its centre too, which comes out at −6.37 eV, so neither is given as a value.", "The remaining notes are on the crystal's structure and ground state.", "Learned potentials relaxed some other structures of this formula and put them higher, and DFT didn't calculate them, so one may still be lower."]}, "run_times": {"this_property": ["Our DFT code, r²SCAN+rVV10 single point with density of states (20 atoms, 48 k-points, 432-point k-mesh for the density of states): 54 s on 16 vCPUs (AMD EPYC)."]}}